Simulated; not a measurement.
{"formula": "Pt3AgGa2", "space_group": "P4/mmm", "property": "orbital make-up of the electronic states", "method": {"name": "r²SCAN, with Löwdin's projections of the states", "program": "our DFT code", "known_error": "In our tests on 61 crystals, our DFT code and VASP agreed within 0.05 eV on a centre and 1 point on a share nine times in ten, but another choice of orbitals often changes a share by 10 to 60% of itself, and typically moves a centre by 0.1 eV, or by 0.3 for an early metal's d and 0.7 for a metal's p."}, "notes": ["Our DFT code projects the states on free atoms' orbitals, made orthogonal by Löwdin's method, and our own script averages over energy, so counts and shares are approximate.", "A shell's centre is the mean energy of the middle 80% of its filled states, over all its element's atoms, and its marks are the means around their 10% and 90% points. Its count includes its share of the bonds, so a formally empty shell has one too.", "Energies are from the Fermi level, and states are counted down to −12 eV, or −17 for Ga 4s and Ga 4p. A shell may have gaps between its marks, so its centre is a mean and needn't be a level. Weight in a distant band can pull a mark far out, and the centre too.", "Densities of states are of both spins, and are converged to about 5%, except beside narrow peaks and in dips. Those at the Fermi level are averaged over about 0.1 eV, so beside a steep edge they take in its tail.", "The rest of the states lies in shells that aren't named, such as most elements' outer s, or in no orbital, as between the atoms. Most metals' empty p shells aren't projected on, so their neighbours' counts and shares take in part of that weight.", "These states are calculated without spin–orbit coupling, which would split Pt 5d."], "values": {"filled_shells": {"Pt 5d": {"electrons_per_atom": 9.0, "centre_eV": -3.84, "lower_mark_eV": -6.2, "upper_mark_eV": -1.8}, "Ag 4d": {"electrons_per_atom": 9.8, "centre_eV": -4.48, "lower_mark_eV": -5.9, "upper_mark_eV": -2.6}, "Ga 4s": {"electrons_per_atom": 1.0, "centre_eV": -8.42, "lower_mark_eV": -11.2, "upper_mark_eV": -3.0}, "Ga 4p": {"electrons_per_atom": 2.2, "centre_eV": -5.44, "lower_mark_eV": -9.6, "upper_mark_eV": -1.3}}, "states_at_the_fermi_level_per_eV_per_atom": 0.32, "mean_states_per_eV_per_atom_in_ranges_from_the_fermi_level": {"−1.5 to 0 eV": 0.29, "−0.3 to 0 eV": 0.25, "0 to 0.3 eV": 0.41, "0 to 1.5 eV": 0.34}, "shares_at_the_fermi_level_percent": {"Pt 5d": 47, "Ga 4p": 24, "Ga 4s": 10, "Ag 4d": 3, "the rest": 17}, "states_at_the_fermi_level_per_eV_per_atom_of_its_element": {"Pt 5d": 0.3, "Ag 4d": 0.057, "Ga 4s": 0.098, "Ga 4p": 0.23}}, "structure": {"cell": {"a": 2.874, "c": 11.048}, "sites": [["Pt", "1a", 0, 0, 0], ["Pt", "2g", 0, 0, 0.3099], ["Ag", "1d", 0.5, 0.5, 0.5], ["Ga", "2h", 0.5, 0.5, 0.1655]], "relaxed_in": "r²SCAN", "starting_structure": "a calculated one from the Alexandria database"}, "ground_state": {"method": "r²SCAN", "program": "our DFT code", "energy_above_hull_meV_per_atom": 73, "magnetic_order": "none"}, "notes_on_the_results": {"notes": ["Within 1.5 eV of the Fermi level the density of states, per eV and atom and averaged over about 0.1 eV, is highest (0.50) at the lower end of that range. Within 1.5 eV of the Fermi level it is lowest (0.23) at −0.30 eV."]}, "run_times": {"this_property": ["Our DFT code, r²SCAN single point with density of states (6 atoms, 576 k-points, 3,174-point k-mesh for the density of states): 35 s on 4 vCPUs (AMD EPYC)."]}}